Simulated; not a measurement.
{"formula": "RbAgCuCl5", "space_group": "C2/c", "property": "orbital make-up of the electronic states", "method": {"name": "r²SCAN+U+rVV10 (U = 3 eV on Cu), with Löwdin's projections of the states", "program": "our DFT code", "known_error": "In our tests on eleven compounds of Cr to Ni, VASP's U, which acts on other orbitals than our DFT code's, gave the d states 1 to 9 points more of the valence edge, in one made the lowest empty state another band's, and moved the d states' centre up by up to 0.4 eV and the anion's p down by up to 0.6 in the five where those were compared, while another choice of orbitals often changes a share by 10 to 60% of itself."}, "notes": ["Our DFT code projects the states on free atoms' orbitals, made orthogonal by Löwdin's method, and our own script averages over energy, so counts and shares are approximate.", "A shell's centre is the mean energy of the middle 80% of its filled states, over all its element's atoms, and its marks are the means around their 10% and 90% points. Its count includes its share of the bonds, so a formally empty shell has one too.", "Energies are from the valence-band top, and states are counted down to −12 eV, or −17 for Rb 4p and Cl 3p. A shell may have gaps between its marks, so its centre is a mean and needn't be a level. Weight in a distant band can pull a mark far out, and the centre too.", "The U lowers the filled states of the shell that it acts on and raises the empty ones, so these figures depend on its size.", "The shares of the highest filled and the lowest empty state are means over any states that are degenerate with them. Those within 0.3 eV can differ, since a flatter band nearby can outweigh that state.", "The rest of the states lies in shells that aren't named, such as most elements' outer s, or in no orbital, as between the atoms. Most metals' empty p shells aren't projected on, so their neighbours' counts and shares take in part of that weight.", "These states are calculated without spin–orbit coupling, which would split Rb 4p.", "The remaining notes are on the crystal's structure and ground state.", "In our tests on five chlorides and bromides, the gap in r²SCAN with a U was up to 1.5 eV too narrow.", "r²SCAN+U+rVV10 can choose the wrong magnetic order, or give one to a crystal that really has none.", "Where Cu is beyond divalent, the gap and the moments can be false: r²SCAN with a U gave both to LaCuO₃, whose films are paramagnetic metals (Wang et al., arXiv:2504.07369, 2025)."], "caution": "The crystal's structure or ground state is in some doubt; see the notes after the results.", "values": {"filled_shells": {"Rb 4p": {"electrons_per_atom": 6.0, "centre_eV": -8.71, "lower_mark_eV": -8.8, "upper_mark_eV": -8.7}, "Ag 4d": {"electrons_per_atom": 9.5, "centre_eV": -3.19, "lower_mark_eV": -4.7, "upper_mark_eV": -1.2}, "Cu 3d": {"electrons_per_atom": 9.3, "centre_eV": -3.43, "lower_mark_eV": -4.7, "upper_mark_eV": -1.4}, "Cl 3p": {"electrons_per_atom": 5.5, "centre_eV": -1.99, "lower_mark_eV": -4.4, "upper_mark_eV": -0.6}}, "shares_within_0.3_eV_of_the_valence_band_top_percent": {"Cl 3p": 69, "Ag 4d": 23, "Cu 3d": 5, "the rest": 3}, "shares_within_0.3_eV_of_the_conduction_band_bottom_percent": {"Cl 3p": 60, "Ag 4d": 30, "Cu 3d": 6, "the rest": 4}, "shares_of_the_highest_filled_state_percent": {"Cl 3p": 68, "Ag 4d": 27, "Cu 3d": 2, "the rest": 2}, "shares_of_the_lowest_empty_state_percent": {"Cl 3p": 60, "Ag 4d": 36, "Cu 3d": 1, "the rest": 4}}, "structure": {"cell": {"a": 7.555, "b": 12.791, "c": 9.14, "beta": 110.46}, "sites": [["Rb", "4e", 0, 0.3288, 0.25], ["Ag", "4a", 0, 0, 0], ["Cu", "4e", 0, 0.6636, 0.25], ["Cl", "4e", 0, 0.0676, 0.25], ["Cl", "8f", 0.0538, 0.2231, 0.5867], ["Cl", "8f", 0.1638, 0.4542, 0.9362]], "relaxed_in": "r²SCAN+U+rVV10 (U = 3 eV on Cu)", "starting_structure": "a calculated one from the Alexandria database"}, "ground_state": {"method": "r²SCAN+U+rVV10", "program": "our DFT code", "energy_above_hull_meV_per_atom": 87, "magnetic_order": "antiferromagnetic"}, "notes_on_the_results": {"notes": ["The highest energy at which Rb 4p holds most of the states is −8.67 eV, and the next band begins 3.10 eV above that.", "The remaining notes are on the crystal's structure and ground state.", "The electrons with a U may settle in several states, and this is the lowest that a search found in this cell."]}, "run_times": {"this_property": ["Our DFT code, r²SCAN+U+rVV10 single point with density of states (32 atoms, 48 k-points, 280-point k-mesh for the density of states, spin-polarised): 5.8 min on 16 vCPUs (Intel Xeon)."]}}